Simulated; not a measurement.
{"formula": "Ba3Ag2S4", "space_group": "C2/m", "property": "Seebeck coefficient against doping and temperature", "of": {"carriers": "holes"}, "method": {"name": "Boltzmann equation at a constant relaxation time, on r²SCAN's bands with spin–orbit coupling and without rVV10", "program": "The DFT code and BoltzTraP2 26.3.1", "known_error": "In our only tests with gaps over 1 eV in r²SCAN, on three oxides and TiCoSb, whose gaps reach 2.2 eV, it fell short of all 14 measured coefficients, typically by a third."}, "notes": ["BoltzTraP2 interpolated the bands from 242 k-points that symmetry leaves distinct, and misses further points near the edges by about 1 meV.", "Each mass is that of one parabolic band with as many holes and the same conductivity or Seebeck coefficient.", "The values without an axis are for grains of all orientations side by side. In so low a symmetry the axes are the conductivity's principal ones, which are found anew at each doping and temperature.", "While one sign of carrier conducts, the coefficient depends on how the relaxation time changes with energy, and not on its length. The second set of values has scattering in proportion to the density of states, which in doped crystals missed measurements by more, nearly always falling short, and sometimes had the wrong sign.", "Doping only moves the Fermi level in the static crystal's bands, which is crude at 10²¹ per cm³. Phonon drag and polarons are left out, and whether the crystal can be so doped or so heated isn't calculated.", "The remaining notes are on the crystal's structure and ground state.", "r²SCAN+rVV10 puts Cu's and Ag's filled d levels too high, so such a compound's gap is typically 0.6 to 1.1 eV too narrow, and can close."], "caution": "Some of these results are doubtful; see the notes after them.", "structure": {"cell": {"a": 14.461, "b": 4.246, "c": 9.272, "beta": 124.04}, "sites": [["Ag", "4i", 0.3161, 0, 0.625], ["Ba", "2a", 0, 0, 0], ["Ba", "4i", 0.3662, 0, 0.278], ["S", "4i", 0.0833, 0, 0.4015], ["S", "4i", 0.32, 0, 0.9065]], "relaxed_in": "r²SCAN+rVV10", "starting_structure": "a calculated one from the Alexandria database"}, "values": {"net_doping_per_cm3": [1e+18, 1e+19, 1e+20, 1e+21], "seebeck_coefficient_microvolt_per_K": {"300 K": [588, 391, 204, 77], "600 K": [700, 502, 308, 140], "900 K": [761, 563, 366, 183]}, "seebeck_coefficient_with_scattering_by_density_of_states_microvolt_per_K": {"300 K": [523, 326, 136, 35], "600 K": [627, 429, 236, 84], "900 K": [692, 494, 298, 124]}, "seebeck_coefficient_by_axis_microvolt_per_K": {"best conducting": {"300 K": [590, 392, 205, 73], "600 K": [694, 496, 302, 129], "900 K": [750, 552, 356, 170]}, "second": {"300 K": [565, 367, 176, 101], "600 K": [668, 470, 277, 198], "900 K": [803, 606, 417, 224]}, "third": {"300 K": [669, 472, 285, 79], "600 K": [788, 589, 392, 126], "900 K": [769, 570, 366, 192]}}, "conductivity_over_relaxation_time_1e18_per_ohm_m_s": {"300 K": [0.021, 0.21, 1.9, 12], "600 K": [0.014, 0.14, 1.3, 11], "900 K": [0.011, 0.11, 1.1, 9.4]}, "conductivity_over_relaxation_time_by_axis_1e18_per_ohm_m_s": {"best conducting": {"300 K": [0.047, 0.46, 4.2, 26], "600 K": [0.03, 0.3, 2.9, 23], "900 K": [0.023, 0.23, 2.3, 19]}, "second": {"300 K": [0.013, 0.13, 1.1, 4.5], "600 K": [0.0066, 0.066, 0.62, 5.1], "900 K": [0.005, 0.05, 0.5, 5.2]}, "third": {"300 K": [0.0031, 0.031, 0.33, 4.0], "600 K": [0.0043, 0.043, 0.44, 3.9], "900 K": [0.0046, 0.046, 0.45, 3.7]}}, "fermi_level_below_the_valence_band_top_eV": {"300 K": [-0.12, -0.06, 0.01, 0.11], "600 K": [-0.3, -0.18, -0.06, 0.09], "900 K": [-0.51, -0.33, -0.15, 0.05]}, "conductivity_mass_in_electron_masses": {"300 K": [1.3, 1.4, 1.5, 2.4], "600 K": [2.0, 2.1, 2.1, 2.7], "900 K": [2.6, 2.6, 2.6, 3.0]}, "seebeck_mass_in_electron_masses": {"300 K": [2.1, 2.1, 2.1, 2.7], "600 K": [2.5, 2.5, 2.5, 2.8], "900 K": [2.7, 2.7, 2.7, 2.8]}, "highest_power_factor_over_relaxation_time_1e10_W_per_m_K2_s": {"300 K": 8.5, "600 K": 21, "900 K": 32}, "doping_at_that_power_factor_per_cm3": {"300 K": 2e+20, "600 K": 9e+20, "900 K": 1e+21}, "seebeck_coefficient_at_that_power_factor_microvolt_per_K": {"300 K": 151, "600 K": 149, "900 K": 183}, "gap_of_these_bands_eV": 2.13}, "ground_state": {"method": "r²SCAN+rVV10", "program": "dft", "energy_above_hull_meV_per_atom": 10, "magnetic_order": "none"}, "notes_on_the_results": {"notes": ["The bands have a gap of 2.13 eV, against a gap of 2.14 eV without spin–orbit coupling.", "Within 0.3 eV of their top, the valence bands have maxima at Γ (one valley), at Γ (one valley, 0.10 eV lower) and at Γ (one valley, 0.23 eV lower).", "The highest power factor is sought among the dopings of 10¹⁷ to 10²¹ per cm³ that give the coefficient the carriers' own sign, and leave the Fermi level within 0.5 eV of the gap. At 900 K it is still rising at one of those limits."]}, "run_times": {"this_property": ["r²SCAN single point, 2 runs (9 atoms): 7 s (48 k-points) and 14 s (189 k-points) on 4 vCPUs (AMD EPYC).", "r²SCAN single point with band energies, 3 runs (9 atoms, 48 k-points): from 7 s (bands at 15 k-points) to 14 s (bands at 89 k-points) on 4 vCPUs (AMD EPYC), summing to 29 s.", "r²SCAN+SOC single point with band energies, 3 runs (9 atoms, 48 k-points): from 22 s (bands at 86 k-points) to 35 s (bands at 133 k-points) on 16 vCPUs, summing to 80 s.", "BoltzTraP2, band interpolation and Boltzmann transport (9 atoms, 11 bands, 242 irreducible k-points): 4 s on 4 vCPUs (AMD EPYC).", "BoltzTraP2, band interpolation and search for valleys (9 atoms, 11 bands, 242 irreducible k-points): 3 s on 4 vCPUs (AMD EPYC).", "Together these used 25 vCPU-minutes."]}}